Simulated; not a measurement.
{"material": "amorphous W₆₂Ta₂₇Ni₁₁", "nominal_atomic_percent": {"Ni": 11.0, "Ta": 27.0, "W": 62.0}, "how_its_cells_were_made": "The learned potential PET-MAD-S 1.6 cooled 6 melts of about 100 atoms (starting temperature 3000 to 3600 K) at 24 to 210 K/ps, with its pressure corrected to DFT's, to 45% of their starting temperature, and then to 300 K in a few ps. VASP, in r²SCAN at one k-point, without spin, then relaxed each glass's atoms and volume at 0 K. So fast a quench leaves more disorder than a real glass has, and the composition may really crystallise or unmix.", "cell": "Number 3 of 6. One cell's values scatter about the glass's.", "atoms_in_the_cell": {"Ni": 11, "Ta": 26, "W": 60}, "structure": {"method": "A learned potential's quench, relaxed in r²SCAN by VASP.", "cubic_cell_side_angstrom": 11.648, "positions_angstrom": {"Ni": [[11.63, 7.5, 3.7], [7.62, 4.44, 10.75], [1.35, 11.61, 10.07], [0.52, 9.39, 9.11], [8.51, 5.42, 5.9], [3.75, 8.19, 11.5], [9.38, 10.91, 11.29], [5.13, 6.68, 1.26], [0.1, 5.93, 11.44], [4.09, 0.33, 10.4], [1.01, 5.54, 6.73]], "Ta": [[1.62, 10.81, 2.71], [7.77, 1.38, 4.19], [4.01, 5.49, 3.08], [6.46, 10.68, 5.81], [10.88, 8.81, 11.2], [10.37, 6.86, 1.68], [10.71, 7.02, 6.19], [10.85, 0.41, 4.2], [7.87, 8.17, 5.87], [2.98, 5.64, 0.07], [4.57, 7.94, 5.59], [9.75, 9.06, 8.01], [3.58, 8.28, 2.64], [8.59, 6.58, 8.3], [10.71, 11.49, 9.22], [9.34, 1.87, 11.14], [4.81, 4.68, 9.33], [6.37, 8.76, 7.97], [4.08, 10.61, 1.05], [2.59, 0.72, 8.01], [3.28, 3.35, 4.63], [0.45, 3.24, 5.0], [0.53, 3.41, 0.23], [7.65, 4.04, 8.09], [6.15, 6.78, 10.38], [1.6, 4.98, 9.23]], "W": [[6.07, 8.89, 0.78], [1.64, 9.85, 0.15], [0.57, 10.49, 6.89], [7.44, 2.61, 1.24], [5.65, 3.03, 3.09], [2.26, 1.07, 0.4], [2.96, 9.88, 9.26], [4.75, 2.81, 7.52], [10.18, 2.68, 2.69], [6.29, 8.64, 3.37], [7.48, 5.99, 1.51], [3.95, 7.36, 8.76], [1.34, 7.58, 1.51], [8.04, 9.01, 10.26], [9.32, 2.08, 8.46], [7.13, 1.59, 6.99], [3.15, 3.35, 1.58], [1.89, 7.88, 7.25], [1.06, 4.97, 2.46], [1.73, 9.13, 4.85], [3.68, 1.08, 2.92], [5.29, 0.09, 8.35], [9.32, 2.82, 5.68], [9.08, 6.72, 10.97], [6.38, 2.2, 9.99], [1.92, 6.39, 4.65], [1.99, 0.64, 5.17], [8.95, 7.32, 3.74], [8.46, 10.23, 3.89], [3.19, 2.89, 10.34], [10.73, 4.26, 7.35], [4.74, 1.12, 5.56], [5.42, 9.66, 10.14], [9.62, 4.45, 0.86], [10.63, 9.42, 5.04], [8.96, 0.31, 1.85], [6.91, 11.57, 11.5], [8.48, 9.13, 1.39], [11.26, 6.82, 8.94], [1.73, 7.55, 10.24], [5.42, 4.28, 0.39], [0.4, 2.35, 9.44], [2.11, 3.21, 7.23], [6.12, 6.07, 7.18], [10.25, 4.38, 9.88], [3.61, 10.17, 6.75], [4.14, 10.45, 4.15], [1.16, 2.02, 2.76], [6.35, 3.75, 5.55], [5.01, 1.62, 0.66], [6.33, 11.46, 2.61], [8.11, 4.34, 3.48], [11.42, 0.47, 0.92], [9.21, 11.44, 6.47], [10.86, 9.6, 2.23], [7.84, 11.32, 8.88], [10.51, 5.16, 4.2], [11.52, 1.41, 6.94], [6.32, 6.15, 4.37], [3.62, 5.46, 6.57]]}}, "density": {"method": "The volume that VASP's r²SCAN gave after the learned potential's quench.", "known_error": "Against 31 measured amorphous metals it was 3% high on average, and its root-mean-square error in a change was 9%.", "g_per_cm3": 17.2}, "resistivity": {"method": "Calculated by the Kubo–Greenwood formula, in r²SCAN without spin, by our plane-wave PAW DFT code, at 500 eV on a shifted 3×3×3 mesh. The formula's delta function is broadened to a half-width of 0.1 eV at 1/e of its height. The conductivity is averaged over the axes. The structure is VASP's relaxed one, with no thermal motion, so the temperature enters only by the Fermi function. Spin–orbit coupling, localisation beyond the cell, and a real sample's impurities, voids and surfaces are left out.", "known_error": "It narrowly missed our bar on 93 measured amorphous metals with under 40% of Mn, Fe and Co. It was about 10% low on average, and the root-mean-square error of the logarithm was 26% (32% among films), against 53% for one constant. By a split made afterwards, the 71 that are based on transition metals give 21% against 28%, with 83% of clearly different pairs in the right order, where our bar is 85%. All ten that measure over 300 µΩ cm came out at 0.4 to 0.7 of that. Only one of the 93 held nitrogen, and none was a boride or phosphide of an early transition metal.", "cautions": ["Some of these results are doubtful; see the notes after them."], "at_300_k_microohm_cm": 144.0, "at_other_broadenings_microohm_cm": {"0.05 eV": 150.0, "0.2 eV": 137.0, "0.4 eV": 132.0}, "notes_on_the_results": {"cautions": ["In this cell, the program found no broadening at which the conductivity is level at 300 K.", "Among the checked alloys that were calculated at 100 to 200 µΩ cm, one constant did as well as this method (22%), so a small difference from another such alloy may not be real."]}}, "density_of_states": {"method": "Our sums over the same levels, in r²SCAN without spin, by our plane-wave PAW DFT code, each broadened by exp(−x²/s²) with s = 0.15 eV, and counting both spins.", "known_error": "It wasn't checked against measurements. A measured Sommerfeld coefficient is larger than the bare one, by the electrons' coupling to vibrations and spins.", "at_the_fermi_level_per_ev_and_atom": 0.75}, "run_times": ["r²SCAN ground state and Kubo–Greenwood sums in our DFT code (97 atoms): 290 s on 16 vCPUs (AMD EPYC)."]}